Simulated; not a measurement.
{"formula": "Sc4Pd2InGa", "space_group": "R-3m", "property": "orbital make-up of the electronic states", "method": {"name": "r²SCAN, with Löwdin's projections of the states", "program": "our DFT code", "known_error": "In our tests on 61 crystals, our DFT code and VASP agreed within 0.05 eV on a centre and 1 point on a share nine times in ten, but another choice of orbitals often changes a share by 10 to 60% of itself, and typically moves a centre by 0.1 eV, or by 0.3 for an early metal's d and 0.7 for a metal's p."}, "notes": ["Our DFT code projects the states on free atoms' orbitals, made orthogonal by Löwdin's method, and our own script averages over energy, so counts and shares are approximate.", "A shell's centre is the mean energy of the middle 80% of its filled states, over all its element's atoms, and its marks are the means around their 10% and 90% points. Its count includes its share of the bonds, so a formally empty shell has one too.", "Energies are from the Fermi level, and states are counted down to −12 eV, or −17 for Sc 3d, In 5s, In 5p, Ga 4s and Ga 4p. A shell may have gaps between its marks, so its centre is a mean and needn't be a level. Weight in a distant band can pull a mark far out, and the centre too.", "Densities of states are of both spins, and are converged to about 5%, except beside narrow peaks and in dips. Those at the Fermi level are averaged over about 0.1 eV, so beside a steep edge they take in its tail.", "The rest of the states lies in shells that aren't named, such as most elements' outer s, or in no orbital, as between the atoms. Most metals' empty p shells aren't projected on, so their neighbours' counts and shares take in part of that weight.", "The d shell of Sc is wide enough to take in part of the neighbours' states, so its weight in the filled states and at the Fermi level can be too high.", "These states are calculated without spin–orbit coupling, which would split In 5p."], "structure": {"cell": {"a": 4.776, "c": 23.422}, "sites": [["Sc", "6c", 0, 0, 0.1291], ["Sc", "6c", 0, 0, 0.3794], ["Pd", "6c", 0, 0, 0.2562], ["In", "3a", 0, 0, 0], ["Ga", "3b", 0, 0, 0.5]], "relaxed_in": "r²SCAN", "starting_structure": "a calculated one from the Alexandria database"}, "values": {"filled_shells": {"Sc 3d": {"electrons_per_atom": 1.8, "centre_eV": -2.01, "lower_mark_eV": -4.7, "upper_mark_eV": -0.3}, "Pd 4d": {"electrons_per_atom": 9.3, "centre_eV": -3.38, "lower_mark_eV": -4.0, "upper_mark_eV": -2.3}, "In 5s": {"electrons_per_atom": 1.3, "centre_eV": -6.08, "lower_mark_eV": -7.4, "upper_mark_eV": -2.1}, "In 5p": {"electrons_per_atom": 2.8, "centre_eV": -2.38, "lower_mark_eV": -4.4, "upper_mark_eV": -0.5}, "Ga 4s": {"electrons_per_atom": 1.3, "centre_eV": -6.56, "lower_mark_eV": -7.6, "upper_mark_eV": -2.8}, "Ga 4p": {"electrons_per_atom": 2.8, "centre_eV": -2.2, "lower_mark_eV": -4.3, "upper_mark_eV": -0.5}}, "states_at_the_fermi_level_per_eV_per_atom": 0.63, "mean_states_per_eV_per_atom_in_ranges_from_the_fermi_level": {"−1.5 to 0 eV": 0.6, "−0.3 to 0 eV": 0.6, "0 to 0.3 eV": 0.61, "0 to 1.5 eV": 0.99}, "shares_at_the_fermi_level_percent": {"Sc 3d": 55, "Pd 4d": 14, "Ga 4p": 12, "In 5p": 11, "In 5s": 1, "the rest": 8}, "states_at_the_fermi_level_per_eV_per_atom_of_its_element": {"Sc 3d": 0.69, "Pd 4d": 0.35, "In 5s": 0.026, "In 5p": 0.57, "Ga 4s": 0.015, "Ga 4p": 0.58}}, "ground_state": {"method": "r²SCAN", "program": "our DFT code", "energy_above_hull_meV_per_atom": 57, "magnetic_order": "none"}, "notes_on_the_results": {"notes": ["Within 1.5 eV of the Fermi level the density of states, per eV and atom and averaged over about 0.1 eV, is highest (1.61) at +0.55 eV. It stays above half of that from +0.38 to +0.72 eV. Within 1.5 eV of the Fermi level it is lowest (0.52) at −0.65 eV."]}, "run_times": {"this_property": ["Our DFT code, r²SCAN single point with density of states (8 atoms, 9×9×9 k-mesh, 16×16×16 k-mesh for the density of states): 33 s on 16 vCPUs (Intel Xeon)."]}}